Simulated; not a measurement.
{"formula": "Li2SrAg2Sb2", "space_group": "R-3m", "property": "plasma frequency and Fermi velocity", "method": {"name": "r²SCAN", "program": "The DFT code and BoltzTraP2 26.3.1", "known_error": "In our tests on 28 metals, its plasma frequencies missed the measured ones by 13% in the median and were mostly too high, most of all in the magnets Fe and FeSn, at 1.7 and 2.6 times the measured."}, "notes": ["BoltzTraP2 interpolated the bands from 1008 irreducible k-points. The sums over the Fermi surface are at 300 K, without spin–orbit coupling. The plasma frequency is Drude's, unscreened. All electrons are taken to have one mean free path λ, which isn't calculated. Correlations that make electrons heavier are left out."], "caution": "Some of these results are doubtful; see the notes after them.", "structure": {"cell": {"a": 4.721, "c": 25.264}, "sites": [["Li", "6c", 0, 0, 0.1381], ["Sr", "3a", 0, 0, 0], ["Ag", "6c", 0, 0, 0.4358], ["Sb", "6c", 0, 0, 0.2498]], "relaxed_in": "r²SCAN", "starting_structure": "a calculated one, made by putting other elements into a structure from the Materials Project or the Crystallography Open Database and relaxing it with the learned potential PET-OMat"}, "values": {"plasma_frequency_eV": 1.24, "rms_fermi_velocity_1e5_m_per_s": 4.11, "resistivity_times_mean_free_path_1e-16_ohm_m2": 144, "lowest_plasma_frequency_eV": 1.01, "highest_plasma_frequency_eV": 1.34, "resistivity_times_mean_free_path_along_best_axis_1e-16_ohm_m2": 130, "resistivity_times_mean_free_path_along_worst_axis_1e-16_ohm_m2": 181}, "ground_state": {"method": "r²SCAN", "program": "dft", "energy_above_hull_meV_per_atom": 0, "magnetic_order": "none"}, "notes_on_the_results": {"notes": ["The plasma frequency is 1.34 eV in the ab plane and 1.01 along c, with a root mean square of 1.24. On their own k-mesh, these sums have 0.081 states per eV and atom at the Fermi level.", "The resistivity times λ is 130 × 10⁻¹⁶ Ω m² in the ab plane and 181 along c, with a harmonic mean of 144.", "In this method it has few carriers, whose number rests on a slight overlap of the bands, so these figures are only rough.", "The remaining notes are on the crystal's structure and ground state.", "The ground state's bands, in r²SCAN, touch or overlap only slightly, and that functional can close a real gap."]}, "run_times": {"this_property": ["r²SCAN single point with band energies, 2 runs (7 atoms, 338 k-points): 22 s (bands at 144 k-points) and 28 s (bands at 58 k-points) on 4 vCPUs (Intel Xeon).", "r²SCAN single point with band energies, 5 runs (7 atoms, 338 k-points): from 7 s (bands at 320 k-points) to 24 s (bands at 396 k-points) on 16 vCPUs, summing to 75 s.", "BoltzTraP2, band interpolation and Boltzmann transport, 4 runs (7 atoms, 5 bands): from 6 s (144 irreducible k-points) to 12 s (1,008 irreducible k-points) on 4 vCPUs (AMD EPYC), summing to 31 s.", "Together these used 25 vCPU-minutes."]}}